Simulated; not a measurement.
{"formula": "La3Rh2In3", "space_group": "C2/m", "property": "electric field gradients and quadrupole couplings", "method": {"name": "r²SCAN", "program": "dft", "known_error": "In our tests on 74 crystals, 83 quadrupole couplings of various elements lay typically 10% from the measured ones, and within 25% four times in five, though small ones can be far off."}, "notes": ["The gradients are for atoms at rest. Vzz is the tensor's principal value of largest size. A coupling is the size of eQVzz/h, for the isotope's tabulated quadrupole moment Q (Stone, IAEA, INDC(NDS)-0833, 2021). A site's number counts its element's sites in the structure's order.", "Spin–orbit coupling is left out, which can move the gradients at and beside In. In our tests it moved some heavy elements' by next to nothing, and Bi's in Bi₂Se₃ by over half."], "caution": "Some of these results are doubtful; see the notes after them.", "values": {"sites": {"La1": {"Vzz_1e21_V_per_m2": 6.98, "asymmetry": 0.25, "isotope": "139La", "quadrupole_coupling_size_MHz": 34.8, "highest_NQR_line_MHz": 7.41}, "La2": {"Vzz_1e21_V_per_m2": 9.02, "asymmetry": 0.16, "isotope": "139La", "quadrupole_coupling_size_MHz": 44.9, "highest_NQR_line_MHz": 9.6}, "Rh": {"Vzz_1e21_V_per_m2": 22.0, "asymmetry": 0.32}, "In1": {"Vzz_1e21_V_per_m2": -11.4, "asymmetry": 0.53, "Vzz_axis": "along b", "isotope": "115In", "quadrupole_coupling_size_MHz": 213, "highest_NQR_line_MHz": 34.8}, "In2": {"Vzz_1e21_V_per_m2": 16.0, "asymmetry": 0.93, "Vzz_axis": "at 81° to its shortest bond (to Rh)", "isotope": "115In", "quadrupole_coupling_size_MHz": 298, "highest_NQR_line_MHz": 46.0}}}, "structure": {"cell": {"a": 16.861, "b": 4.851, "c": 5.175, "beta": 99.12}, "sites": [["La", "2a", 0, 0, 0], ["La", "4i", 0.1671, 0, 0.577], ["Rh", "4i", 0.2105, 0, 0.1069], ["In", "2d", 0, 0.5, 0.5], ["In", "4i", 0.3626, 0, 0.9492]], "relaxed_in": "r²SCAN", "starting_structure": "a calculated one from the Open Quantum Materials Database"}, "ground_state": {"method": "r²SCAN", "program": "dft", "energy_above_hull_meV_per_atom": 0, "magnetic_order": "none"}, "notes_on_the_results": {"notes": ["By Löwdin's projections, In1's p orbital along the axis of Vzz holds 0.88 electrons, and the two across it 0.68 each on average; In2's p orbital along the axis of Vzz holds 0.64 electrons, and the two across it 0.78 each on average. These counts move charge from anions to cations, so they compare only between sites with like neighbours, and to about 0.03 electron. In our tests such counts followed large changes of a gradient, but not always those of about 10%.", "At La1, La2 and Rh, a coarser mesh of k-points may change the gradient by up to a quarter, or by 0.04 × 10²¹ V/m² where it is small.", "Where the asymmetry is near 1, Vzz's sign and axis say little."]}, "run_times": {"this_property": ["r²SCAN single point with electric field gradients, 2 runs (8 atoms): 20 s (972 k-points) and 31 s (2,000 k-points) on 16 vCPUs (AMD EPYC).", "r²SCAN single point (8 atoms, 420 k-points): 17 s on 16 vCPUs (AMD EPYC).", "Together these used 18 vCPU-minutes."]}}